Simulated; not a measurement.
{"fragment": "CH2CHCHCH", "formula": "C4H5", "face": "θ-CuAl₂(001)", "about": "Part of a network of reactions for the thermal atomic layer deposition of CuAl2 on itself. The slab was cut from the crystal at rev-vdW-DF2's lattice (a = 6.044, c = 4.870 Å), and is 7.1 Å thick, with its lowest 55% of atoms held and Al outermost. In rev-vdW-DF2 it had the lowest surface energy of 29 endings of 9 low-index faces that aren't polar, each in its smallest cell, at chemical potentials midway between those of the film's equilibria with its two neighbouring solids. In rev-vdW-DF2's tests of this slab with Cl, CO and an adatom, a finer k-mesh than the energies' moved an energy of adsorption by up to 0.07 eV (5.8%), a wider cell (where the site was the same) by 0.02 eV (1.8%), and more held layers by 0.10 eV (8.0%), where the percentages are of those energies' mean size. The film is taken to be this form of the crystal, though it may grow in another, or be amorphous.", "method": "Plane-wave PAW DFT. rev-vdW-DF2 made the structures and vibrations, from starts that learned potentials proposed, and r²SCAN+rVV10, optB88-vdW and RPBE are single points on those structures. optB88-vdW is close kin to rev-vdW-DF2, so their agreement shows little, and RPBE has no dispersion, so it binds large fragments too weakly. A star marks what is adsorbed. Each fragment is alone in its cell on a clean face, where a film that grows is crowded and rough. Energies are electronic, with no zero-point energy unless they say so. The slab is Al64Cu24, with its lowest 48 atoms held, in a cell of 1.46 nm² by 25 Å, with a dipole correction. Its k-mesh is 3×3 for structures and 3×3 for energies, which are extrapolated from a Gaussian smearing of 0.2 eV. Each energy had a search for lower electronic states. rev-vdW-DF2's also tested for a magnet, and the other methods have spin only where it found one. Free molecules and solids were relaxed in rev-vdW-DF2 too, in cells and meshes of their own, and each method has one cutoff for them and the slab. Atoms count as bonded within 1.22 times the sum of their covalent radii plus 0.1 Å, and hollows of different stacking aren't told apart. Wavenumbers are with the slab held still, so by the reduced mass the stretch of a bond to one of its atoms is too low, by up to about half where that atom is much the lighter.", "search": "The learned potential PET-MAD relaxed 112 starts, which were made by docking it at random sites. It then tried 64 changes to the lowest. Another learned potential relaxed 144 more starts. DFT relaxed 5 of the proposed structures.", "known_errors": ["Against 9 binding energies of H, O and small molecules on Ru, Rh and Ir, derived from measurements, the mean absolute error was 0.33 eV (29% of the mean size) in rev-vdW-DF2, 0.49 (43%) in r²SCAN+rVV10, 0.33 (29%) in optB88-vdW and 0.29 (25%) in RPBE. In rev-vdW-DF2, all of them were too strong. RPBE's error is mostly that of NH₃ and two alkanes, which it binds too weakly or not at all. In rev-vdW-DF2, 7 differences between them of over 0.2 eV (0.61 on average) were 25% off, and 100% had the right sign. So rev-vdW-DF2 missed our pass mark (0.2 eV and 25%, with differences under 50% off and 85% right in sign). Trends between faces are barely tested. No measured case had a halogen, a precursor or a large ligand, or was on Mo or a compound.", "A random 75 early fragments were searched again, about three times as hard and from another seed. In rev-vdW-DF2 that found a state over 0.1 eV lower (3% of a mean formation energy) in 6 of them, by at most 0.8 eV. The larger ones among them had had about 50 to 65 starts on PET-MAD, where later ones have 112."], "first_starts_that_became_something_else_on_PET-MAD": {"cyclo[CH2CHCHCH]*": 1}, "formation_energy_eV": {"reaction": "4 CH4(g) → CH2CHCHCH* + 5.5 H2(g)", "rev-vdW-DF2": 3.53, "r²SCAN+rVV10": 3.99, "optB88-vdW": 3.4, "RPBE": 4.66, "range": "1.26 eV, 32% of their mean size (0.59 eV without RPBE)", "signs": "agree"}, "in_rev-vdW-DF2": {"bonded": "C to 2 Al; C to 1 Al (×2)", "bonds_to_the_slab_Å": {"C1–Al(s)": [2.03, 2.04], "C3–Al(s)": [2.16], "C7–Al(s)": [2.14]}, "own_bonds_Å": {"C1–H2": 1.11, "C1–C3": 1.51, "C3–H4": 1.1, "C3–C5": 1.4, "C5–H6": 1.1, "C5–C7": 1.43, "C7–H8": 1.1, "C7–H9": 1.1}, "bader_charge_e": -2.15, "bader_charges_e": {"C1": -1.29, "H2": 0.01, "C3": -0.41, "H4": 0.02, "C5": -0.04, "H6": 0.03, "C7": -0.5, "H8": 0.02, "H9": 0.02}, "work_function_eV": {"clean": 4.06, "with_it": 3.87}, "largest_move_of_a_slab_atom_Å": 0.62, "wavenumbers_cm-1": "116 167 217 258 313 399 431 506 609 664 702 764 838 919 957 1016 1072 1116 1221 1338 1406 1472 2858 2940 2978 3009 3059", "poses_and_their_eV_above_it_on_the_structures_mesh": [["C to 2 Al; C to 1 Al (×2)", 0.0], ["C to 2 Al; C to 1 Al (×2)", 0.03], ["C to 2 Al; C to 1 Al (×3)", 0.07], ["C to 2 Al; C to 1 Al (×2)", 0.17], ["C to 2 Al; C to 1 Al", 0.26]], "structure_Å": "C1 0.00 0.00 1.54; H2 0.68 -0.38 2.34; C3 -1.34 0.43 2.10; H4 -1.41 1.43 2.54; C5 -2.34 -0.46 2.51; H6 -3.25 0.00 2.93; C7 -2.36 -1.88 2.34; H8 -3.13 -2.40 2.91; H9 -1.38 -2.37 2.40; Al(s) 0.12 -1.35 0.03; Al(s) 0.94 1.36 0.35; Al(s) -2.23 0.92 0.20; Al(s) -2.88 -2.35 0.32"}, "run_times": ["a search for a fragment's poses with the learned potential PET-MAD (97 atoms): 593 s on 16 vCPUs (AMD EPYC).", "relaxations with a learned potential, and not DFT (97 atoms): 28 s on one shared H100.", "rev-vdW-DF2 relaxation of a slab, 6 runs (88 to 97 atoms): 45 to 530 s each on 16 vCPUs (AMD EPYC, Intel Xeon).", "rev-vdW-DF2 single point on a slab, with a search for lower electronic states, 3 runs (88 to 97 atoms): 29 to 271 s each on 16 vCPUs (AMD EPYC).", "r²SCAN+rVV10 single point on a slab, with a search for lower electronic states, 2 runs (88 to 97 atoms): 112 to 373 s each on 16 vCPUs (AMD EPYC, Intel Xeon).", "optB88-vdW single point on a slab, with a search for lower electronic states, 2 runs (88 to 97 atoms): 32 to 116 s each on 16 vCPUs (AMD EPYC, Intel Xeon).", "RPBE single point on a slab, with a search for lower electronic states, 2 runs (88 to 97 atoms): 32 to 34 s each on 16 vCPUs (AMD EPYC).", "rev-vdW-DF2 force constants of an adsorbate by finite differences in the DFT code, 2 runs (97 atoms): 1,512 to 3,437 s each on 16 vCPUs (Intel Xeon)."]}